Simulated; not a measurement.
{"formula": "In2MoO6", "space_group": "P4_2/mnm", "property": "Seebeck coefficient against doping and temperature", "of": {"carriers": "holes"}, "method": {"name": "Boltzmann equation at a constant relaxation time, on HSE06's bands with spin–orbit coupling, as our own script fitted them to its levels and r²SCAN's", "program": "The DFT code and BoltzTraP2 26.3.1", "known_error": "In our only tests with gaps over 1 eV in r²SCAN, on three oxides and TiCoSb, whose gaps reach 2.2 eV, it fell short of all 14 measured coefficients, typically by a third. Our checks add no k-points between the lines that a note describes, so a value can occasionally be off by several times what they show, above all where many bands cross near an edge, as in a supercell."}, "notes": ["Each mass is that of one parabolic band with as many holes and the same conductivity or Seebeck coefficient.", "The values without an axis are for grains of all orientations side by side.", "While one sign of carrier conducts, the coefficient depends on how the relaxation time changes with energy, and not on its length. The second set of values has scattering in proportion to the density of states, which in doped crystals missed measurements by more, nearly always falling short, and sometimes had the wrong sign.", "Doping only moves the Fermi level in the static crystal's bands, which is crude at 10²¹ per cm³. Phonon drag and polarons are left out, and whether the crystal can be so doped or so heated isn't calculated.", "The remaining notes are on the crystal's structure and ground state.", "The gap in r²SCAN is typically 20 to 30% too narrow, by our tests."], "caution": "Some of these results are doubtful; see the notes after them.", "values": {"net_doping_per_cm3": [1e+18, 1e+19, 1e+20, 1e+21], "seebeck_coefficient_microvolt_per_K": {"300 K": [580, 383, 195, 63], "600 K": [683, 485, 291, 133], "900 K": [754, 556, 360, 184]}, "seebeck_coefficient_with_scattering_by_density_of_states_microvolt_per_K": {"300 K": [525, 328, 144, 6], "600 K": [612, 414, 220, 55], "900 K": [671, 473, 277, 99]}, "seebeck_coefficient_by_axis_microvolt_per_K": {"a": {"300 K": [581, 384, 196, 72], "600 K": [688, 490, 297, 137], "900 K": [758, 559, 364, 185]}, "c": {"300 K": [577, 380, 191, 38], "600 K": [670, 472, 278, 119], "900 K": [745, 547, 352, 181]}}, "conductivity_over_relaxation_time_1e18_per_ohm_m_s": {"300 K": [0.013, 0.13, 1.3, 9.3], "600 K": [0.011, 0.11, 1.0, 8.4], "900 K": [0.0085, 0.085, 0.84, 7.3]}, "conductivity_over_relaxation_time_by_axis_1e18_per_ohm_m_s": {"a": {"300 K": [0.014, 0.14, 1.3, 10], "600 K": [0.012, 0.12, 1.1, 9.5], "900 K": [0.0094, 0.094, 0.93, 8.2]}, "c": {"300 K": [0.012, 0.12, 1.1, 7.3], "600 K": [0.009, 0.089, 0.86, 6.3], "900 K": [0.0067, 0.067, 0.66, 5.4]}}, "fermi_level_below_the_valence_band_top_eV": {"300 K": [-0.11, -0.05, 0.02, 0.15], "600 K": [-0.28, -0.16, -0.04, 0.12], "900 K": [-0.49, -0.31, -0.13, 0.08]}, "conductivity_mass_in_electron_masses": {"300 K": [2.1, 2.1, 2.2, 3.0], "600 K": [2.6, 2.6, 2.7, 3.3], "900 K": [3.3, 3.3, 3.4, 3.9]}, "seebeck_mass_in_electron_masses": {"300 K": [2.0, 2.0, 2.0, 2.2], "600 K": [2.2, 2.2, 2.2, 2.6], "900 K": [2.5, 2.5, 2.5, 2.8]}, "highest_power_factor_over_relaxation_time_1e10_W_per_m_K2_s": {"300 K": 5.2, "600 K": 15, "900 K": 25}, "doping_at_that_power_factor_per_cm3": {"300 K": 2e+20, "600 K": 1e+21, "900 K": 1e+21}, "seebeck_coefficient_at_that_power_factor_microvolt_per_K": {"300 K": 148, "600 K": 133, "900 K": 184}, "gap_of_these_bands_eV": 2.32}, "structure": {"cell": {"a": 4.815, "c": 9.549}, "sites": [["In", "4e", 0, 0, 0.3354], ["Mo", "2a", 0, 0, 0], ["O", "4f", 0.2827, 0.2827, 0], ["O", "8j", 0.3118, 0.3118, 0.3505]], "relaxed_in": "r²SCAN", "starting_structure": "a calculated one from the Alexandria database"}, "ground_state": {"method": "r²SCAN", "program": "dft", "energy_above_hull_meV_per_atom": 79, "magnetic_order": "none"}, "notes_on_the_results": {"notes": ["The bands are r²SCAN's, corrected by a fit to HSE06's own levels at 36 k-points. Near the edges the fit misses a point that is left out of it by about 3 meV, on average.", "The bands have a gap of 2.32 eV, against a gap of 1.34 eV in r²SCAN with spin–orbit coupling.", "Within 0.3 eV of their top, the valence bands have maxima at Γ (one valley).", "The sums count the calculated bands' states within 1.2 eV of the band edges, with BoltzTraP2's limit on the Fermi function's argument (fd._FD_XMAX) set to 60. For the second set, our script finds the mean squared velocity at each energy in bins of 0.005 meV, on up to eight randomly shifted k-meshes.", "BoltzTraP2 interpolated the bands from 239 k-points that symmetry leaves distinct, and misses further points near the edges by about 1 meV. The crystal's lattice planes lie up to 9.5 Å apart, so each k-point near a band edge was put on a line of 12 across the zone, at right angles to those planes. As a check, the sums were repeated with lines of half as many, and with a Fourier series that is smoother from one line to the next, each time with other random shifts. That changes the given tables of Seebeck coefficients and conductivities by 4% or less, with a coefficient's size taken as at least 86 μV/K and at most 500.", "The highest power factor is sought among the dopings of 10¹⁷ to 10²¹ per cm³ that give the coefficient the carriers' own sign, and leave the Fermi level within 0.5 eV of the gap. At 600 and 900 K it is still rising at one of those limits."]}, "run_times": {"this_property": ["r²SCAN+SOC single point with band energies, 4 runs (18 atoms, 75 k-points): from 11 s (bands at 6 k-points) to 23 s (bands at 49 k-points) on 16 vCPUs (AMD EPYC), summing to 67 s.", "Gaussian-process model of a hybrid's correction to the bands, 3 runs: 1 to 2 s each on 4 vCPUs (Intel Xeon), summing to 4 s.", "HSE06+SOC single point with band energies, 2 runs (18 atoms, 18 k-points, light settings): 74 s (bands at 12 k-points) and 1.8 min (bands at 18 k-points) on 16 vCPUs (AMD EPYC).", "r²SCAN+SOC single point with band energies, 2 runs (18 atoms, 75 k-points, bands at 85 k-points): 45 to 52 s each on 16 vCPUs (Intel Xeon).", "BoltzTraP2, band interpolation and Boltzmann transport, 3 runs (18 atoms, 16 bands): from 22 s to 39 s (both of those: 239 irreducible k-points) on 4 vCPUs (AMD EPYC), summing to 84 s.", "BoltzTraP2, band interpolation and search for valleys (18 atoms, 16 bands, 75 irreducible k-points): 2 s on 4 vCPUs (AMD EPYC).", "Together these used 98 vCPU-minutes."]}}